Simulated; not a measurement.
{"case": "Be in place of Ga at the interface of Pd(001) on GaN(0001)", "method": "The results below are calculated by density functional theory, and not measured. Each follows the name of its functional. The learned potential PET-MAD relaxed 103 starting structures. From its lowest, undistorted sites and displacements of the best, r²SCAN in our DFT code (PAW, 500 eV, Gaussian smearing of 0.1 eV) relaxed 20 to 0.02 eV/Å on a shifted 4×2 k-mesh, and gave the listed sites' values on 7×4. The slab has a dipole correction. Its two ends are held, at the distance that PET-MAD's relaxation or else the clean cell gave, unless r²SCAN's stress across it was over 0.3 GPa and so reset that. HSE06, also in our DFT code, ran on the whole cell at r²SCAN's structures. Its value is its difference from r²SCAN on 2×2, added to r²SCAN's. Taking that on 2×2 with another shift instead moves the energies and shifts that are given by up to 0.04 eV. For 4 of HSE06's sites our DFT code warned that a state with a gap or unpaired electrons might lie lower, which wasn't pursued. Band edges are the bulk crystal's in the same functional, placed in the cell by the potential at its atoms. For the lower density, only each region's lowest site, and any undistorted rival of a distorted one, were relaxed again by r²SCAN in a wider cell, with spin where they had it and values on 3×3. The meshes leave a change of under about 0.03 eV between the densities unresolved. A site has spin only where a moment is given. Nothing has spin–orbit coupling.", "check_against_measurements": "Too few measurements were found to check this method on compounds: r²SCAN missed 5 measured shifts of the barrier, all but one by hydrogen at an unknown density, by 0.06 eV (root mean square), against 0.14 eV for guessing no change. At contacts on Si and Ge the same method failed its checks of both segregation energies and shifts. No measurement tested a segregation or partition energy at a contact on a compound, which site is lowest, the barriers themselves, or any value in HSE06 or at the lower density.", "numerical_checks": "In 24 cases at contacts, r²SCAN single points in VASP came within 0.08 eV of our DFT code's for one segregation energy each and any shift, and a finer k-mesh moved those by up to 0.04 eV. A longer search found no lower site for that energy but for a form of Se in Si that only a dense sheet can take. A slab thinner by a fifth moved four dopants' energies at one contact by up to 0.07 eV from the semiconductor's interior and 0.13 eV from the metal's.", "limits": "This is one ordered interface at 0 K, with one dopant atom in each cell. It has no steps, dislocations, vacancies, clusters or second phases, which can dominate a real sample, and nothing tests whether so much of the dopant would dissolve.", "interface": "Calculated figures here are r²SCAN's, unless another method is named. Pd (fcc, space group Fm-3m, with a = 3.91 Å before straining) is laid with its (001) face on GaN(0001), and its [1 1 0] direction along the semiconductor's [−2 1 1 0]. The semiconductor has r²SCAN's own lattice, and the contact is strained to fit it, by +2.5% along that direction and −0.3% across it, with a shear strain of 3.2%. This orientation was picked because it fits a small cell, and needn't be the one in which a real film grows. The GaN ends in a plane of 8 Ga. The next plane has 9 Pd, and the one over it 9 Pd. The bonds from the semiconductor to the contact, up to 1.2 times the sum of the covalent radii, are 21 Ga–Pd of 2.52 to 3.09 Å. The slab has 24 Å of the semiconductor under 15 Å of the contact. The contact's far face is held on the strained crystal's sites, and is bare. The clean slab is calculated without spin, though r²SCAN would give the contact moments of up to 0.4 μB an atom, which the real metal lacks. Hydrogen closes 6 of the 8 bonds of the semiconductor's far face, and lone pairs fill the rest. A thick or doped crystal would screen the semiconductor's polarisation, but this slab doesn't, so an electron's energy falls by 0.035 eV for each Å of depth. The learned potential PET-MAD searched over where the contact begins and how the two lie, with single atoms of Pd added or removed, and r²SCAN relaxed 3 of its lowest structures. The lowest of those was taken. Short anneals with that potential then found no lower arrangement of the same atoms. The search may have missed a lower structure, and kept only abrupt ones, so any mixing or further reaction of the two crystals is left out. The structure wasn't compared with a measured one.", "definitions": "The segregation energy is that of the cell with Be on the lowest site found at the interface, less that with it on the lowest found in one side's interior, both in place of Ga. It is negative where the dopant prefers the interface, which reaches from about 3.9 Å under the boundary to 4.0 Å over it. The boundary is the height at which GaN, below, meets Pd. The energies in sites count from that lowest site at the interface. Every cell is neutral and has one dopant, so in an interior too the dopants form a sheet. Its carriers can pass to the other side, 1 to 2 nm away, so that reference isn't a bulk crystal's at a set Fermi level. The shift is the doped cell's barrier for electrons less the clean cell's, from the electrostatic potential at the deep atoms of each side, so that it includes any band bending in the first 1 to 2 nm. The barrier for holes changes by as much the other way. A barrier lies between the Fermi level and a band edge of bulk GaN, and is negative where the Fermi level is in that band. It wasn't tried in place of N or Pd or as an interstitial, where it may lie lower.", "warnings": ["HSE06 had a coarse k-mesh here, on which other contacts' shifts were up to about 0.1 eV off.", "Inside GaN the dopant trades some charge with Pd, which lowers that reference by an amount that depends on its depth and density.", "Some of these results are doubtful; see the notes after them."], "dopant_density_in_1e14_per_cm2": 1.42, "segregation_energy_eV": {"from the interior of GaN": {"r2SCAN": -0.84, "HSE06": -1.06}}, "electron_barrier_shift_eV": {"r2SCAN": -0.05, "HSE06": -0.04}, "lowest_site_at_the_interface": {"relaxed_in": "r2SCAN", "place": "the first atomic layer of GaN", "sort": "in place of Ga", "height_over_the_boundary_A": -1.5, "neighbours": "3 N at 1.71 to 1.75 Å and 2 Pd at 2.70 to 2.85 Å", "replaces_atom": 124}, "barriers_eV": {"r2SCAN": {"clean": {"for electrons": 1.34, "for holes": 1.01}, "doped": {"for electrons": 1.29, "for holes": 1.06}}, "HSE06": {"clean": {"for electrons": 1.81, "for holes": 1.38}, "doped": {"for electrons": 1.77, "for holes": 1.42}}}, "at_a_lower_density_in_r2SCAN": {"dopant_density_in_1e14_per_cm2": 0.71, "segregation_energy_eV": {"from the interior of GaN": -0.45}, "electron_barrier_shift_eV": -0.02, "neighbours_at_the_interface": "3 N at 1.71 to 1.73 Å and 1 Pd at 2.72 Å"}, "sites": [{"relaxed_in": "r2SCAN", "place": "the interior of GaN", "sort": "in place of Ga", "height_over_the_boundary_A": -14.1, "neighbours": "4 N at 1.82 to 1.85 Å", "replaces_atom": 71, "counts_as_the_interface": false, "energy_eV": {"r2SCAN": 0.84, "HSE06": 1.06}, "raises_the_upper_ends_levels_against_the_lowers_by_eV": {"r2SCAN": -1.6}}, {"relaxed_in": "r2SCAN", "place": "the fifth atomic layer of GaN", "sort": "in place of Ga", "height_over_the_boundary_A": -6.3, "neighbours": "4 N at 1.81 to 1.86 Å", "replaces_atom": 139, "counts_as_the_interface": false, "energy_eV": {"r2SCAN": 0.41}, "raises_the_upper_ends_levels_against_the_lowers_by_eV": {"r2SCAN": -0.91}}, {"relaxed_in": "r2SCAN", "place": "the third atomic layer of GaN", "sort": "in place of Ga", "height_over_the_boundary_A": -3.8, "neighbours": "4 N at 1.81 to 1.84 Å", "replaces_atom": 161, "counts_as_the_interface": true, "energy_eV": {"r2SCAN": 0.22, "HSE06": 0.29}, "electron_barrier_shift_eV": {"r2SCAN": 0.42, "HSE06": 0.5}}, {"relaxed_in": "r2SCAN", "place": "the first atomic layer of GaN", "sort": "in place of Ga", "height_over_the_boundary_A": -1.5, "neighbours": "3 N at 1.72 to 1.74 Å, 3 Ga at 2.86 to 2.87 Å and 1 Pd at 2.88 Å", "replaces_atom": 136, "moved_off_that_site_A": 0.4, "counts_as_the_interface": true, "energy_eV": {"r2SCAN": 0.04}, "electron_barrier_shift_eV": {"r2SCAN": -0.04}}, {"relaxed_in": "r2SCAN", "place": "the first atomic layer of GaN", "sort": "in place of Ga", "height_over_the_boundary_A": -1.5, "neighbours": "3 N at 1.72 to 1.74 Å", "replaces_atom": 148, "moved_off_that_site_A": 0.5, "counts_as_the_interface": true, "energy_eV": {"r2SCAN": 0.03}, "electron_barrier_shift_eV": {"r2SCAN": -0.05}}, {"relaxed_in": "r2SCAN", "place": "the first atomic layer of GaN", "sort": "in place of Ga", "height_over_the_boundary_A": -1.5, "neighbours": "3 N at 1.71 to 1.74 Å and 1 Pd at 2.85 Å", "replaces_atom": 154, "moved_off_that_site_A": 0.4, "counts_as_the_interface": true, "energy_eV": {"r2SCAN": 0.02, "HSE06": 0.03}, "electron_barrier_shift_eV": {"r2SCAN": -0.05, "HSE06": -0.03}}, {"relaxed_in": "r2SCAN", "place": "the first atomic layer of GaN", "sort": "in place of Ga", "height_over_the_boundary_A": -1.5, "neighbours": "3 N at 1.71 to 1.75 Å and 2 Pd at 2.70 to 2.85 Å", "replaces_atom": 124, "counts_as_the_interface": true, "energy_eV": {"r2SCAN": 0.0, "HSE06": 0.0}, "electron_barrier_shift_eV": {"r2SCAN": -0.05, "HSE06": -0.04}}], "change_in_an_electrons_potential_energy": {"about": "In r²SCAN, with the dopant on that lowest site: the median over the other atoms in slices of 4 Å, against the deep atoms of GaN.", "height_over_the_boundary_A": [-25, -22, -18, -14, -10, -6, -2, 2, 6, 10, 14, 16], "eV": [0.0, 0.0, 0.0, 0.0, 0.0, 0.0, 0.02, 0.05, 0.05, 0.05, 0.05, 0.05]}, "structures": {"about": "Cartesian positions in Å, both relaxed in r²SCAN. The doped one has the lowest site at the interface, and began from PET-MAD's relaxed structure. Atoms count from 1.", "cell": [[-6.3657, 0.0, 0.0], [3.1829, -11.0258, 0.0], [0.0, 0.0, 55.5548]], "boundary_z": 32.58, "held_atoms": [1, 2, 9, 10, 17, 18, 25, 26, 33, 34, 41, 42, 49, 50, 57, 58, 65, 66, 67, 68, 69, 70, 198, 199, 204, 205, 210, 211, 216, 217, 222, 223, 228, 229, 234, 235, 240, 241, 246, 247], "clean": ["Ga -1.651 -8.303 8.101", "N -3.171 -9.187 7.460", "Ga -1.584 -8.268 13.301", "N -1.573 -8.263 10.058", "Ga -3.173 -9.185 10.696", "N -3.174 -9.185 12.648", "N -1.584 -8.268 15.247", "Ga -3.175 -9.187 15.895", "Ga -3.171 -5.426 8.103", "N 1.604 -6.429 7.519", "Ga -3.174 -5.508 13.301", "N -3.172 -5.521 10.059", "Ga 1.606 -6.434 10.714", "N 1.600 -6.429 12.657", "N -3.175 -5.511 15.247", "Ga 1.600 -6.430 15.895", "Ga -4.698 -2.791 8.101", "N 0.012 -3.673 7.520", "Ga -4.763 -2.756 13.301", "N -4.770 -2.750 10.058", "Ga 0.010 -3.662 10.713", "N 0.009 -3.674 12.657", "N -4.766 -2.755 15.247", "Ga 0.008 -3.673 15.895", "Ga 1.675 -8.303 8.100", "N 0.012 -9.180 7.522", "Ga 1.602 -8.268 13.301", "N 1.594 -8.263 10.057", "Ga 0.010 -9.176 10.714", "N 0.009 -9.187 12.657", "N 1.600 -8.268 15.247", "Ga 0.008 -9.186 15.895", "Ga 0.012 -5.518 8.144", "N -1.581 -6.430 7.519", "Ga 0.009 -5.511 13.305", "N 0.010 -5.507 10.061", "Ga -1.585 -6.434 10.714", "N -1.581 -6.429 12.657", "N 0.008 -5.511 15.249", "Ga -1.584 -6.430 15.895", "Ga -1.644 -2.791 8.101", "N -3.171 -3.669 7.463", "Ga -1.584 -2.756 13.301", "N -1.575 -2.750 10.059", "Ga -3.173 -3.673 10.697", "N -3.174 -3.673 12.649", "N -1.584 -2.755 15.247", "Ga -3.175 -3.674 15.895", "Ga 0.012 -11.021 8.145", "N -4.764 -0.917 7.519", "Ga 0.009 -11.024 13.304", "N 0.010 -11.023 10.062", "Ga -4.772 -0.921 10.714", "N -4.764 -0.916 12.657", "N 0.008 -11.024 15.249", "Ga -4.767 -0.917 15.895", "Ga -3.171 -10.947 8.100", "N -1.578 -0.917 7.519", "Ga -3.174 -11.021 13.301", "N -6.355 -0.004 10.058", "Ga -1.573 -0.921 10.714", "N -1.583 -0.916 12.657", "N -3.175 -11.024 15.247", "Ga -1.583 -0.917 15.895", "H 1.619 -6.418 6.500", "H 0.011 -3.691 6.502", "H 0.011 -9.200 6.503", "H -1.595 -6.419 6.500", "H -4.747 -0.907 6.501", "H -1.595 -0.907 6.501", "Ga -1.585 -8.269 18.488", "N -3.176 -9.187 17.840", "Ga -1.587 -8.270 23.672", "N -1.586 -8.269 20.433", "Ga -3.178 -9.188 21.081", "N -3.179 -9.189 23.026", "Ga -3.176 -5.512 18.488", "N 1.598 -6.431 17.840", "Ga -3.178 -5.513 23.673", "N -3.178 -5.513 20.433", "Ga 1.597 -6.432 21.081", "N 1.596 -6.432 23.026", "Ga -4.768 -2.756 18.488", "N 0.007 -3.674 17.840", "Ga -4.770 -2.757 23.674", "N -4.769 -2.756 20.433", "Ga 0.006 -3.675 21.081", "N 0.004 -3.676 23.026", "Ga 1.598 -8.268 18.488", "N 0.007 -9.187 17.840", "Ga 1.595 -8.270 23.674", "N 1.597 -8.269 20.433", "Ga 0.006 -9.188 21.080", "N 0.005 -9.188 23.025", "Ga 0.007 -5.512 18.487", "N -1.585 -6.431 17.840", "Ga 0.004 -5.513 23.673", "N 0.006 -5.513 20.433", "Ga -1.586 -6.431 21.080", "N -1.587 -6.432 23.025", "Ga -1.585 -2.756 18.488", "N -3.176 -3.674 17.841", "Ga -1.588 -2.757 23.672", "N -1.586 -2.756 20.433", "Ga -3.178 -3.675 21.080", "N -3.179 -3.676 23.026", "Ga 0.007 -11.025 18.487", "N -4.768 -0.918 17.840", "Ga 0.004 -11.026 23.672", "N 0.005 -11.026 20.433", "Ga -4.769 -0.919 21.080", "N -4.770 -0.919 23.026", "Ga -3.176 -11.025 18.488", "N -1.585 -0.918 17.840", "Ga -3.179 -11.026 23.675", "N -3.177 -11.025 20.433", "Ga -1.586 -0.919 21.080", "N -1.587 -0.919 23.026", "Ga -1.583 -8.270 28.875", "N -1.588 -8.270 25.616", "Ga -3.177 -9.188 26.267", "N -3.176 -9.187 28.213", "N -1.572 -8.263 30.833", "Ga -3.195 -9.195 31.464", "Ga -3.177 -5.516 28.865", "N -3.179 -5.514 25.618", "Ga 1.595 -6.431 26.265", "N 1.595 -6.431 28.211", "N -3.171 -5.505 30.819", "Ga 1.585 -6.441 31.477", "Ga -4.774 -2.761 28.853", "N -4.771 -2.758 25.620", "Ga 0.001 -3.675 26.265", "N -0.002 -3.675 28.210", "N -4.773 -2.749 30.799", "Ga 0.002 -3.680 31.515", "Ga 1.589 -8.273 28.848", "N 1.594 -8.271 25.621", "Ga 0.001 -9.191 26.266", "N -0.002 -9.193 28.211", "N 1.596 -8.271 30.784", "Ga 0.023 -9.182 31.583", "Ga -0.002 -5.514 28.856", "N 0.002 -5.514 25.619", "Ga -1.589 -6.435 26.267", "N -1.591 -6.437 28.213", "N 0.009 -5.517 30.797", "Ga -1.576 -6.430 31.560", "Ga -1.590 -2.755 28.868", "N -1.590 -2.757 25.617", "Ga -3.179 -3.677 26.268", "N -3.179 -3.679 28.215", "N -1.579 -2.757 30.817", "Ga -3.187 -3.674 31.514", "Ga 0.005 -11.024 28.876", "N 0.003 -11.026 25.616", "Ga -4.769 -0.919 26.267", "N -4.767 -0.919 28.214", "N 0.017 -11.022 30.832", "Ga -4.788 -0.921 31.478", "Ga -6.368 -0.005 28.847", "N -3.180 -11.027 25.621", "Ga -1.591 -0.920 26.265", "N -1.595 -0.921 28.210", "N -3.184 -11.022 30.786", "Ga -1.578 -0.914 31.561", "Pd 1.801 -9.853 33.587", "Pd -2.600 -10.452 35.563", "Pd -3.825 -0.038 37.519", "Pd -2.052 -8.637 33.638", "Pd -0.114 -9.221 35.594", "Pd 1.839 -9.832 37.515", "Pd 0.381 -7.385 33.591", "Pd -4.011 -8.010 35.554", "Pd -2.058 -8.615 37.516", "Pd 0.058 -1.286 33.605", "Pd -4.365 -1.871 35.570", "Pd -2.408 -2.487 37.518", "Pd -3.832 -0.032 33.640", "Pd -1.880 -0.648 35.591", "Pd 0.071 -1.260 37.513", "Pd -4.871 -3.747 33.615", "Pd -2.947 -4.319 35.577", "Pd -0.991 -4.935 37.515", "Pd -2.424 -2.462 33.631", "Pd -0.463 -3.106 35.576", "Pd -4.882 -3.715 37.511", "Pd -3.452 -6.202 33.625", "Pd -1.529 -6.770 35.588", "Pd 0.424 -7.382 37.515", "Pd -1.019 -4.915 33.615", "Pd 0.950 -5.563 35.559", "Pd -3.471 -6.166 37.511", "Pd -1.874 -0.652 39.434", "Pd 0.071 -1.266 41.363", "Pd -4.347 -1.881 43.294", "Pd -2.399 -2.497 45.216", "Pd -0.452 -3.114 47.128", "Pd -4.872 -3.726 49.055", "Pd -2.584 -10.451 39.438", "Pd -3.818 -0.041 41.363", "Pd -1.871 -0.657 43.293", "Pd 0.076 -1.272 45.216", "Pd -4.342 -1.889 47.128", "Pd -2.397 -2.501 49.055", "Pd -0.107 -9.225 39.434", "Pd 1.839 -9.841 41.363", "Pd -2.579 -10.457 43.294", "Pd -3.813 -0.047 45.216", "Pd -1.866 -0.663 47.128", "Pd 0.079 -1.276 49.055", "Pd -0.458 -3.104 39.434", "Pd -4.880 -3.716 41.364", "Pd -2.933 -4.331 43.294", "Pd -0.985 -4.948 45.216", "Pd 0.963 -5.564 47.128", "Pd -3.458 -6.176 49.055", "Pd -4.353 -1.876 39.437", "Pd -2.403 -2.492 41.363", "Pd -0.456 -3.107 43.293", "Pd -4.875 -3.722 45.216", "Pd -2.927 -4.339 47.128", "Pd -0.982 -4.951 49.055", "Pd 0.956 -5.554 39.437", "Pd -3.465 -6.166 41.364", "Pd -1.518 -6.781 43.294", "Pd 0.430 -7.398 45.216", "Pd -3.988 -8.014 47.128", "Pd -2.043 -8.627 49.055", "Pd -2.939 -4.325 39.434", "Pd -0.990 -4.941 41.363", "Pd 0.958 -5.557 43.294", "Pd -3.460 -6.173 45.217", "Pd -1.513 -6.789 47.128", "Pd 0.433 -7.402 49.055", "Pd -3.997 -8.002 39.439", "Pd -2.049 -8.616 41.364", "Pd -0.103 -9.232 43.293", "Pd 1.844 -9.848 45.216", "Pd -2.574 -10.464 47.128", "Pd -3.811 -0.051 49.055", "Pd -1.524 -6.774 39.433", "Pd 0.425 -7.391 41.363", "Pd -3.993 -8.007 43.294", "Pd -2.045 -8.623 45.217", "Pd -0.098 -9.239 47.128", "Pd 1.847 -9.852 49.055"], "doped": ["Ga -1.651 -8.303 8.156", "N -3.171 -9.187 7.515", "Ga -1.585 -8.264 13.356", "N -1.573 -8.261 10.113", "Ga -3.173 -9.183 10.751", "N -3.175 -9.182 12.703", "N -1.586 -8.262 15.302", "Ga -3.177 -9.181 15.950", "Ga -3.171 -5.426 8.158", "N 1.604 -6.429 7.573", "Ga -3.175 -5.505 13.356", "N -3.173 -5.519 10.114", "Ga 1.605 -6.432 10.769", "N 1.598 -6.425 12.712", "N -3.177 -5.505 15.302", "Ga 1.598 -6.425 15.950", "Ga -4.698 -2.791 8.156", "N 0.012 -3.673 7.575", "Ga -4.765 -2.752 13.356", "N -4.770 -2.748 10.113", "Ga 0.010 -3.660 10.768", "N 0.008 -3.670 12.712", "N -4.768 -2.750 15.302", "Ga 0.006 -3.668 15.950", "Ga 1.675 -8.303 8.155", "N 0.012 -9.180 7.576", "Ga 1.601 -8.264 13.356", "N 1.593 -8.261 10.112", "Ga 0.010 -9.173 10.769", "N 0.008 -9.184 12.712", "N 1.598 -8.262 15.302", "Ga 0.006 -9.181 15.950", "Ga 0.012 -5.518 8.198", "N -1.581 -6.430 7.573", "Ga 0.008 -5.507 13.360", "N 0.010 -5.505 10.115", "Ga -1.586 -6.432 10.769", "N -1.582 -6.425 12.712", "N 0.006 -5.506 15.304", "Ga -1.586 -6.425 15.950", "Ga -1.644 -2.791 8.156", "N -3.171 -3.669 7.518", "Ga -1.585 -2.752 13.356", "N -1.576 -2.748 10.113", "Ga -3.173 -3.671 10.752", "N -3.175 -3.669 12.704", "N -1.586 -2.750 15.302", "Ga -3.177 -3.668 15.950", "Ga 0.012 -11.021 8.200", "N -4.764 -0.917 7.574", "Ga 0.008 -11.020 13.359", "N 0.010 -11.021 10.117", "Ga -4.773 -0.919 10.769", "N -4.766 -0.913 12.712", "N 0.006 -11.019 15.304", "Ga -4.769 -0.912 15.950", "Ga -3.171 -10.947 8.155", "N -1.578 -0.917 7.574", "Ga -3.175 -11.017 13.356", "N -6.356 -0.002 10.113", "Ga -1.573 -0.919 10.769", "N -1.584 -0.913 12.712", "N -3.177 -11.018 15.302", "Ga -1.585 -0.912 15.950", "H 1.619 -6.418 6.555", "H 0.011 -3.691 6.556", "H 0.011 -9.200 6.558", "H -1.595 -6.419 6.555", "H -4.747 -0.907 6.555", "H -1.595 -0.907 6.556", "Ga -1.587 -8.261 18.543", "N -3.179 -9.180 17.896", "Ga -1.589 -8.259 23.726", "N -1.589 -8.260 20.488", "Ga -3.181 -9.179 21.135", "N -3.182 -9.178 23.081", "Ga -3.179 -5.505 18.543", "N 1.596 -6.424 17.895", "Ga -3.181 -5.504 23.732", "N -3.181 -5.504 20.489", "Ga 1.594 -6.423 21.137", "N 1.592 -6.422 23.083", "Ga -4.770 -2.748 18.543", "N 0.004 -3.667 17.896", "Ga -4.773 -2.747 23.730", "N -4.772 -2.748 20.489", "Ga 0.003 -3.667 21.137", "N 0.001 -3.667 23.083", "Ga 1.596 -8.261 18.543", "N 0.004 -9.180 17.895", "Ga 1.591 -8.260 23.729", "N 1.594 -8.260 20.488", "Ga 0.003 -9.179 21.134", "N 0.001 -9.179 23.079", "Ga 0.004 -5.505 18.543", "N -1.587 -6.424 17.896", "Ga 0.000 -5.504 23.732", "N 0.003 -5.504 20.488", "Ga -1.589 -6.422 21.136", "N -1.590 -6.421 23.081", "Ga -1.587 -2.749 18.543", "N -3.179 -3.667 17.896", "Ga -1.591 -2.747 23.728", "N -1.589 -2.748 20.489", "Ga -3.181 -3.667 21.137", "N -3.182 -3.667 23.083", "Ga 0.004 -11.018 18.542", "N -4.770 -0.911 17.895", "Ga 0.001 -11.015 23.729", "N 0.003 -11.017 20.487", "Ga -4.772 -0.910 21.136", "N -4.773 -0.910 23.081", "Ga -3.179 -11.018 18.543", "N -1.587 -0.911 17.895", "Ga -3.182 -11.016 23.727", "N -3.180 -11.017 20.489", "Ga -1.589 -0.910 21.135", "N -1.591 -0.909 23.081", "Ga -1.596 -8.265 28.949", "N -1.589 -8.259 25.669", "Ga -3.180 -9.175 26.314", "N -3.177 -9.172 28.252", "N -1.675 -8.322 30.937", "Be -3.187 -9.182 31.126", "Ga -3.180 -5.500 28.915", "N -3.181 -5.504 25.679", "Ga 1.592 -6.423 26.325", "N 1.593 -6.424 28.271", "N -3.170 -5.475 30.863", "Ga 1.623 -6.485 31.504", "Ga -4.780 -2.746 28.906", "N -4.775 -2.747 25.677", "Ga -0.003 -3.667 26.322", "N -0.006 -3.669 28.268", "N -4.787 -2.708 30.848", "Ga 0.009 -3.678 31.567", "Ga 1.593 -8.267 28.914", "N 1.589 -8.260 25.675", "Ga -0.004 -9.176 26.327", "N -0.008 -9.175 28.278", "N 1.700 -8.333 30.855", "Ga 0.043 -9.172 31.579", "Ga -0.003 -5.509 28.917", "N -0.002 -5.505 25.678", "Ga -1.592 -6.428 26.329", "N -1.593 -6.433 28.279", "N 0.015 -5.545 30.860", "Ga -1.601 -6.453 31.590", "Ga -1.590 -2.739 28.925", "N -1.592 -2.746 25.673", "Ga -3.181 -3.664 26.323", "N -3.180 -3.662 28.270", "N -1.564 -2.719 30.876", "Ga -3.191 -3.634 31.549", "Ga 0.001 -11.015 28.919", "N -0.001 -11.013 25.675", "Ga -4.775 -0.907 26.321", "N -4.777 -0.905 28.267", "N 0.015 -11.011 30.868", "Ga -4.826 -0.845 31.494", "Ga -6.375 0.017 28.907", "N -3.184 -11.015 25.671", "Ga -1.593 -0.908 26.318", "N -1.595 -0.907 28.262", "N -3.189 -10.871 30.844", "Ga -1.545 -0.841 31.591", "Pd 1.873 -9.870 33.558", "Pd -2.512 -10.416 35.528", "Pd -3.754 -0.030 37.513", "Pd -1.965 -8.638 33.473", "Pd -0.045 -9.227 35.572", "Pd 1.910 -9.829 37.506", "Pd 0.470 -7.396 33.608", "Pd -3.922 -8.037 35.532", "Pd -1.987 -8.627 37.517", "Pd 0.128 -1.287 33.629", "Pd -4.288 -1.866 35.583", "Pd -2.333 -2.482 37.512", "Pd -3.749 -0.063 33.644", "Pd -1.795 -0.634 35.592", "Pd 0.145 -1.246 37.506", "Pd -4.804 -3.745 33.650", "Pd -2.872 -4.331 35.597", "Pd -0.928 -4.963 37.508", "Pd -2.338 -2.481 33.661", "Pd -0.387 -3.113 35.600", "Pd -4.814 -3.721 37.511", "Pd -3.386 -6.193 33.646", "Pd -1.463 -6.819 35.569", "Pd 0.490 -7.403 37.509", "Pd -0.941 -4.932 33.648", "Pd 1.020 -5.582 35.575", "Pd -3.404 -6.190 37.506", "Pd -1.810 -0.650 39.428", "Pd 0.119 -1.272 41.358", "Pd -4.316 -1.886 43.291", "Pd -2.384 -2.500 45.216", "Pd -0.452 -3.114 47.128", "Pd -4.872 -3.726 49.055", "Pd -2.522 -10.453 39.442", "Pd -3.768 -0.047 41.362", "Pd -1.840 -0.663 43.292", "Pd 0.091 -1.275 45.215", "Pd -4.342 -1.889 47.128", "Pd -2.397 -2.501 49.055", "Pd -0.047 -9.230 39.438", "Pd 1.887 -9.847 41.367", "Pd -2.547 -10.463 43.294", "Pd -3.798 -0.050 45.216", "Pd -1.866 -0.663 47.128", "Pd 0.079 -1.276 49.055", "Pd -0.399 -3.109 39.422", "Pd -4.833 -3.720 41.352", "Pd -2.904 -4.331 43.290", "Pd -0.971 -4.948 45.215", "Pd 0.963 -5.564 47.128", "Pd -3.458 -6.176 49.055", "Pd -4.290 -1.876 39.427", "Pd -2.356 -2.497 41.352", "Pd -0.425 -3.110 43.288", "Pd -4.861 -3.723 45.216", "Pd -2.927 -4.339 47.128", "Pd -0.982 -4.951 49.055", "Pd 1.011 -5.566 39.429", "Pd -3.421 -6.169 41.361", "Pd -1.489 -6.780 43.292", "Pd 0.443 -7.398 45.215", "Pd -3.988 -8.014 47.128", "Pd -2.043 -8.627 49.055", "Pd -2.881 -4.334 39.422", "Pd -0.945 -4.943 41.356", "Pd 0.988 -5.557 43.291", "Pd -3.446 -6.173 45.215", "Pd -1.513 -6.789 47.128", "Pd 0.433 -7.402 49.055", "Pd -3.939 -8.012 39.441", "Pd -2.005 -8.621 41.368", "Pd -0.073 -9.236 43.294", "Pd 1.859 -9.850 45.215", "Pd -2.573 -10.464 47.128", "Pd -3.811 -0.051 49.055", "Pd -1.468 -6.786 39.434", "Pd 0.468 -7.395 41.365", "Pd -3.963 -8.007 43.294", "Pd -2.031 -8.625 45.215", "Pd -0.098 -9.239 47.128", "Pd 1.847 -9.852 49.055"]}, "notes_on_the_results": {"warnings": ["The clean cell has a built-in field, so its band edges are followed to the boundary, and in r²SCAN its barriers change by 0.03 eV for each Å by which that is placed differently.", "In r²SCAN a site about halfway to the interior of GaN differs from the like site there by −0.43 eV, so that reference depends on its depth or its neighbours.", "In r²SCAN the segregation energy from GaN changes by +0.39 eV at the lower density, so the main value isn't a lone dopant's."]}, "run_times": ["r²SCAN relaxation in our DFT code, 20 runs (247 atoms): 1,028 to 3,215 s each on 16 vCPUs (AMD EPYC).", "search of the dopant's sites with the learned potential PET-MAD (247 atoms): 425 s on 16 vCPUs (Intel Xeon).", "run in our DFT code that needed a larger machine (247 atoms): 1,312 s on 16 vCPUs (AMD EPYC).", "r²SCAN relaxation in our DFT code (247 atoms): 750 s on 32 vCPUs (AMD EPYC).", "r²SCAN single point in our DFT code, 11 runs (247 atoms): 802 to 1,113 s each on 32 vCPUs (AMD EPYC).", "HSE06 single point in our DFT code, 10 runs (247 atoms): 360 to 716 s each on 60 vCPUs (AMD EPYC, Intel Xeon).", "r²SCAN single point in our DFT code, 10 runs (247 atoms): 270 to 672 s each on 16 vCPUs (AMD EPYC).", "run in our DFT code that needed a larger machine (247 atoms): 589 s on 60 vCPUs (Intel Xeon).", "r²SCAN relaxation in our DFT code, 3 runs (494 atoms): 447 to 2,673 s each on 60 vCPUs (AMD EPYC, Intel Xeon).", "r²SCAN single point in our DFT code, 3 runs (494 atoms): 598 to 1,446 s each on 60 vCPUs (AMD EPYC, Intel Xeon).", "r²SCAN band edges of a bulk crystal in our DFT code, 2 runs (4 atoms): 7 to 9 s each on 16 vCPUs (AMD EPYC).", "HSE06 band edges of a bulk crystal in our DFT code (4 atoms): 11 s on 16 vCPUs (AMD EPYC)."]}